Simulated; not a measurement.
{"formula": "As3Se2", "space_group": "R-3m", "property": "plasma frequency and Fermi velocity", "method": {"name": "r²SCAN+rVV10", "program": "The DFT code and BoltzTraP2 26.3.1", "known_error": "In our tests on 28 metals, its plasma frequencies missed the measured ones by 13% in the median and were mostly too high, most of all in the magnets Fe and FeSn, at 1.7 and 2.6 times the measured."}, "notes": ["BoltzTraP2 interpolated the bands from 198 irreducible k-points. The sums over the Fermi surface are at 300 K, without spin–orbit coupling. The plasma frequency is Drude's, unscreened. All electrons are taken to have one mean free path λ, which isn't calculated. Correlations that make electrons heavier are left out."], "values": {"plasma_frequency_eV": 3.86, "rms_fermi_velocity_1e5_m_per_s": 5.67, "resistivity_times_mean_free_path_1e-16_ohm_m2": 20.1, "lowest_plasma_frequency_eV": 3.22, "highest_plasma_frequency_eV": 4.14, "resistivity_times_mean_free_path_along_best_axis_1e-16_ohm_m2": 17.4, "resistivity_times_mean_free_path_along_worst_axis_1e-16_ohm_m2": 29.7}, "structure": {"cell": {"a": 3.667, "c": 28.909}, "sites": [["As", "3a", 0, 0, 0], ["As", "6c", 0, 0, 0.1896], ["Se", "6c", 0, 0, 0.3881]], "relaxed_in": "r²SCAN+rVV10", "starting_structure": "a calculated one from the Alexandria database"}, "ground_state": {"method": "r²SCAN+rVV10", "program": "dft", "energy_above_hull_meV_per_atom": 70, "magnetic_order": "none"}, "notes_on_the_results": {"notes": ["The plasma frequency is 4.14 eV in the ab plane and 3.22 along c, with a root mean square of 3.86. On their own k-mesh, these sums have 0.40 states per eV and atom at the Fermi level.", "The resistivity times λ is 17.4 × 10⁻¹⁶ Ω m² in the ab plane and 29.7 along c, with a harmonic mean of 20.1."]}, "run_times": {"this_property": ["r²SCAN+rVV10 single point with band energies, 2 runs (5 atoms, 432 k-points): 10 s (bands at 88 k-points) and 13 s (bands at 198 k-points) on 4 vCPUs (AMD EPYC).", "r²SCAN+rVV10 single point with band energies (5 atoms, 432 k-points, bands at 320 k-points): 10 s on 16 vCPUs (AMD EPYC).", "BoltzTraP2, band interpolation and Boltzmann transport, 2 runs (5 atoms, 2 bands): 6 s (88 irreducible k-points) and 7 s (198 irreducible k-points) on 4 vCPUs (AMD EPYC).", "Together these used 5.1 vCPU-minutes."]}}